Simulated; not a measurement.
{"formula": "La6NSe3S2", "space_group": "C2/m", "property": "electric field gradients and quadrupole couplings", "method": {"name": "r²SCAN+rVV10", "program": "dft", "known_error": "In our tests on 74 crystals, 83 quadrupole couplings of various elements lay typically 10% from the measured ones, and within 25% four times in five, though small ones can be far off."}, "notes": ["The gradients are for atoms at rest. Vzz is the tensor's principal value of largest size. A coupling is the size of eQVzz/h, for the isotope's tabulated quadrupole moment Q (Stone, IAEA, INDC(NDS)-0833, 2021). A site's number counts its element's sites in the structure's order."], "caution": "Some of these results are doubtful; see the notes after them.", "values": {"sites": {"La1": {"Vzz_1e21_V_per_m2": 0.59, "asymmetry": 0.52, "isotope": "139La", "quadrupole_coupling_size_MHz": 2.96, "highest_NQR_line_MHz": 0.616}, "La2": {"Vzz_1e21_V_per_m2": 0.71, "asymmetry": 0.87, "isotope": "139La", "quadrupole_coupling_size_MHz": 3.52, "highest_NQR_line_MHz": 0.694}, "N": {"Vzz_1e21_V_per_m2": 0.3, "asymmetry": 0.59, "Vzz_axis": "along c", "isotope": "14N", "quadrupole_coupling_size_MHz": 0.147, "highest_NQR_line_MHz": 0.132}, "Se1": {"Vzz_1e21_V_per_m2": 3.19, "asymmetry": 0.94}, "Se2": {"Vzz_1e21_V_per_m2": -1.79, "asymmetry": 0.03}, "S": {"Vzz_1e21_V_per_m2": -0.26, "asymmetry": 0.09, "isotope": "33S", "quadrupole_coupling_size_MHz": 0.432, "highest_NQR_line_MHz": 0.216}}}, "structure": {"cell": {"a": 7.165, "b": 12.383, "c": 7.284, "beta": 109.1}, "sites": [["La", "4i", 0.237, 0, 0.7787], ["La", "8j", 0.2277, 0.1557, 0.2175], ["N", "2a", 0, 0, 0], ["Se", "2d", 0, 0.5, 0.5], ["Se", "4h", 0, 0.1731, 0.5], ["S", "4g", 0, 0.3341, 0]], "relaxed_in": "r²SCAN+rVV10", "starting_structure": "a calculated one from the Alexandria database"}, "ground_state": {"method": "r²SCAN+rVV10", "program": "dft", "energy_above_hull_meV_per_atom": 24, "magnetic_order": "none"}, "notes_on_the_results": {"notes": ["By Löwdin's projections, N's p orbital along the axis of Vzz holds 1.37 electrons, and the two across it 1.37 each on average. These counts move charge from anions to cations, so they compare only between sites with like neighbours, and to about 0.03 electron. In our tests an imbalance of under 0.2 electron followed the gradient poorly.", "At La1, La2, Se1, Se2 and S, a coarser mesh of k-points may change the gradient by up to a quarter, or by 0.04 × 10²¹ V/m² where it is small.", "Where the asymmetry is near 1, Vzz's sign and axis say little."]}, "run_times": {"this_property": ["r²SCAN+rVV10 single point with electric field gradients, 2 runs (12 atoms): 17 s (288 k-points) and 35 s (648 k-points) on 16 vCPUs (AMD EPYC).", "r²SCAN+rVV10 single point (12 atoms, 288 k-points): 30 s on 16 vCPUs (AMD EPYC).", "Together these used 22 vCPU-minutes."]}}